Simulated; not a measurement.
{"material": "amorphous SiO₂/largely crystalline HfO₂ with an oxide layer of 50% Lu and 50% Sr", "family": "dipole layers between amorphous silica and largely crystalline hafnia", "design": {"dopant": "Sr", "codopant": "Lu", "share": 50}, "added_cations_1e14_per_cm2": {"Lu": 3.63, "Sr": 3.63}, "method": "Learned potentials made this structure. NEP89 quenched the two films, and PET-MAD relaxed them, and then, with every mass set to 25 u, melted the middle of the stack at 5000 K, held it at 3200 K for 4.5 ps, cooled it to 1400 K in 9 ps and then to 100 K, and relaxed it. r²SCAN at 500 eV (PAW, Γ point, dipole correction) then relaxed it for up to 12 steps, towards 0.12 eV/Å. Atoms tagged 0 stayed where the potentials put them, and those tagged 2 moved as one body. The undoped stacks' and crystalline oxides' values were calculated beforehand in the DFT code, with the same PAW files. A threshold shift is the vacuum step of a blank, which is the same stack with a layer of HfO₂, less this stack's.", "check_against_measurements": "This method missed its check: for six elements, differences between mean shifts were 0.32 V off, where 0.25 was allowed and predicting no change gives 0.44. That supports a large change's direction, and not its size. The other quantities are unchecked. No measured shift was compared for Lu. Measured with Sr alone, in other stacks: the most negative of five caps of unknown dose (Kirsch et al., Applied Physics Letters, 2008), whose shifts were 0.25 to 0.6 V in size (Sivasubramani et al., VLSI Symposium 2007).", "limits": "There is no silicon channel, gate metal or fixed charge, and the layer was put at the interface by hand. The potentials have no explicit long-range electrostatics. PET-MAD's energies favour large dipoles more than r²SCAN's do, so it probably exaggerates differences between layers. The slab's free faces can set its gap. The melt's height is fixed by an assumed volume for each oxide, which the added thickness mostly repeats.", "note": "This is one small glass. Its step scatters from glass to glass by 0.6 to 1.2 V, depending on the layer, so only the mean of many is a prediction. A state's shares are as the DFT code divides it among the atoms, and another division would give other shares.", "zero_of_the_shifts": "The blank only adds HfO₂ to HfO₂, which should shift nothing, yet its vacuum step lies 0.26 ± 0.05 V from that of the stack with no layer, for an unknown cause. So the zero of these shifts is unsure by about that much, and those from the blank were mostly more negative than the measured ones.", "threshold_shift_of_all_cells_V": {"mean": -0.801, "standard_error": 0.08, "cells": 128, "mean_from_the_stack_with_no_layer": -0.537}, "r2SCAN": {"vacuum_step_hafnia_less_silica_eV": -0.501, "slab_gap_eV": 4.039, "highest_filled_state_shares": {"O": 0.93, "Si": 0.05, "Hf": 0.0, "Sr": 0.01, "Lu": 0.0}, "lowest_empty_state_shares": {"O": 0.62, "Si": 0.25, "Hf": 0.07, "Sr": 0.04, "Lu": 0.01}, "threshold_shift_V": -1.049, "largest_force_left_eV_per_angstrom": 0.082, "dopants": {"Lu": {"effective_coordination_number": 5.9, "oxygen_bond_angstrom": 2.244, "share_of_its_oxygens_on_Si": 0.33, "share_of_its_oxygens_on_Hf": 0.71}, "Sr": {"effective_coordination_number": 5.11, "oxygen_bond_angstrom": 2.529, "share_of_its_oxygens_on_Si": 0.78, "share_of_its_oxygens_on_Hf": 0.28}}, "Si_O_Si_bridges": 41, "oxygens_on_one_Si": 13, "O_O_bonds": 0}, "structure_from_the_learned_potentials": {"cell_angstrom": [10.5, 10.5, 29.0], "elements": "O O Si O O O O O O O Si O O O Si Si O O Si Si O O Si Si O O Si O Si Si O Si Si Si Si Si O Si Si O Si O Si O O O O O Si O O O O O O Si O O O O O O O Si O O Si O O O O O Hf O O Hf O O O O O Hf Hf Hf O Hf O O O O Hf O O O Hf O O Hf Hf O O O O O O O Hf O O O Hf Hf Hf O O O O O O O O Hf O O O Hf Hf Hf O Hf O Hf O O Hf O O O O Hf Hf Hf O O O Sr O Lu Lu Lu O Sr O O Sr O O Lu O O O Sr", "tags": "010111010010110100001001011111000111000000000101000011110111110111111000211212212211112222212211112211211212211121122121221121121222211211221221111111111111111111", "positions_angstrom": [[8.918, 8.432, 8.353], [4.873, 0.96, 11.124], [9.775, 1.052, 7.12], [6.203, 9.694, 10.324], [7.309, 7.946, 13.491], [3.482, 9.664, 9.828], [4.837, 8.443, 7.951], [9.689, 7.312, 14.624], [6.283, 1.078, 8.567], [0.777, 1.049, 6.532], [3.031, 9.044, 13.149], [5.702, 6.305, 5.523], [0.09, 0.799, 11.249], [4.683, 6.473, 9.902], [7.134, 6.383, 6.395], [0.297, 10.311, 12.568], [3.78, 4.45, 5.268], [2.109, 9.531, 5.407], [1.842, 8.138, 6.249], [5.511, 2.351, 7.921], [2.71, 7.578, 13.788], [2.535, 3.349, 7.222], [4.111, 5.93, 5.919], [9.386, 4.575, 10.266], [6.579, 3.515, 7.699], [8.522, 9.63, 15.126], [0.282, 1.735, 9.933], [9.292, 4.644, 15.006], [8.706, 8.45, 13.924], [8.792, 7.303, 9.504], [4.159, 5.885, 7.542], [8.142, 3.76, 7.421], [2.794, 3.078, 8.791], [4.872, 5.142, 15.137], [3.77, 5.246, 10.656], [2.46, 6.051, 13.308], [8.94, 2.442, 6.82], [2.239, 0.499, 6.105], [9.228, 8.556, 6.763], [8.087, 7.658, 5.993], [5.133, 6.892, 8.386], [8.111, 5.044, 6.396], [3.501, 2.99, 5.957], [4.367, 2.756, 8.99], [4.866, 2.257, 6.447], [10.394, 3.254, 10.478], [2.849, 6.98, 5.6], [8.578, 4.697, 11.613], [3.508, 9.333, 8.281], [3.264, 0.193, 7.387], [6.653, 6.576, 7.937], [2.259, 8.384, 7.818], [7.655, 7.414, 10.496], [2.78, 5.999, 11.728], [4.834, 4.395, 11.471], [4.679, 9.827, 10.905], [0.204, 7.961, 6.305], [2.714, 4.462, 9.668], [7.384, 1.692, 11.143], [4.956, 6.538, 15.885], [3.493, 10.13, 14.201], [10.234, 7.691, 18.074], [8.663, 4.085, 8.932], [6.397, 0.85, 10.246], [1.714, 9.559, 12.342], [9.878, 6.116, 9.681], [10.382, 5.853, 14.855], [1.802, 1.942, 9.387], [0.938, 5.522, 13.591], [9.102, 10.183, 6.51], [2.8, 1.732, 5.175], [9.939, 0.973, 8.739], [10.334, 8.139, 23.399], [8.416, 2.887, 19.956], [1.776, 1.124, 16.479], [6.834, 2.891, 23.401], [1.483, 5.041, 20.188], [1.587, 4.185, 23.773], [3.334, 1.416, 22.012], [5.295, 0.123, 20.097], [10.332, 9.391, 21.815], [3.334, 2.89, 23.399], [5.348, 1.272, 18.387], [10.4, 9.063, 19.695], [5.289, 0.607, 16.401], [8.565, 6.605, 18.493], [8.584, 1.746, 23.825], [3.334, 6.667, 22.013], [6.835, 6.666, 22.013], [8.582, 9.434, 23.773], [8.584, 5.554, 22.3], [8.645, 0.051, 20.176], [10.335, 6.669, 22.009], [1.583, 1.744, 23.823], [1.609, 1.225, 18.485], [6.976, 5.211, 17.891], [1.592, 0.062, 20.184], [10.16, 4.155, 19.693], [3.334, 8.14, 23.4], [5.084, 1.744, 23.825], [0.039, 2.433, 18.768], [7.022, 7.853, 18.036], [10.333, 1.417, 22.013], [1.481, 8.854, 16.262], [5.129, 8.096, 19.824], [5.084, 6.994, 23.825], [7.276, 0.55, 15.882], [6.833, 9.39, 21.817], [10.333, 4.141, 21.819], [7.095, 0.057, 18.13], [6.915, 9.118, 19.673], [8.736, 1.391, 18.627], [6.835, 8.139, 23.4], [1.737, 8.076, 19.524], [7.204, 2.085, 14.644], [5.08, 4.185, 23.774], [8.58, 4.186, 23.775], [3.583, 8.304, 17.705], [6.834, 1.417, 22.013], [6.996, 2.55, 17.83], [8.586, 6.994, 23.825], [5.084, 0.304, 22.3], [9.76, 5.023, 18.004], [2.603, 2.942, 18.509], [3.334, 4.14, 21.815], [3.349, 4.392, 19.621], [6.754, 4.018, 19.559], [1.583, 0.304, 22.298], [5.148, 5.38, 20.064], [5.084, 5.554, 22.301], [5.083, 9.434, 23.773], [8.582, 0.305, 22.3], [6.834, 4.139, 21.817], [0.983, 5.947, 16.081], [3.468, 9.176, 19.664], [1.582, 9.435, 23.771], [3.093, 5.678, 18.076], [8.472, 5.405, 20.182], [3.334, 9.389, 21.816], [10.334, 2.89, 23.401], [1.692, 7.279, 17.493], [1.583, 5.555, 22.301], [1.583, 6.994, 23.825], [5.025, 2.921, 19.512], [3.478, 5.065, 14.168], [6.603, 6.19, 12.176], [8.968, 1.377, 16.558], [7.399, 3.917, 15.961], [3.359, 9.985, 16.254], [0.049, 10.424, 15.868], [6.219, 4.778, 14.271], [9.079, 2.634, 12.847], [9.63, 9.185, 12.744], [8.64, 8.021, 20.02], [5.345, 2.611, 12.93], [4.289, 8.853, 12.108], [0.191, 0.786, 13.852], [5.142, 6.719, 17.988], [3.486, 0.303, 18.36], [10.369, 10.433, 18.186], [4.756, 3.839, 16.101], [2.282, 3.789, 16.25]]}, "structure_after_r2SCAN": {"cell_angstrom": [10.5, 10.5, 29.0], "elements": "O O Si O O O O O O O Si O O O Si Si O O Si Si O O Si Si O O Si O Si Si O Si Si Si Si Si O Si Si O Si O Si O O O O O Si O O O O O O Si O O O O O O O Si O O Si O O O O O Hf O O Hf O O O O O Hf Hf Hf O Hf O O O O Hf O O O Hf O O Hf Hf O O O O O O O Hf O O O Hf Hf Hf O O O O O O O O Hf O O O Hf Hf Hf O Hf O Hf O O Hf O O O O Hf Hf Hf O O O Sr O Lu Lu Lu O Sr O O Sr O O Lu O O O Sr", "tags": "010111010010110100001001011111000111000000000101000011110111110111111000211212212211112222212211112211211212211121122121221121121222211211221221111111111111111111", "positions_angstrom": [[8.918, 8.432, 8.353], [4.906, 0.975, 11.107], [9.775, 1.052, 7.12], [6.224, 9.701, 10.305], [7.334, 8.062, 13.466], [3.494, 9.685, 9.82], [4.837, 8.443, 7.951], [9.719, 7.492, 14.607], [6.283, 1.078, 8.567], [0.777, 1.049, 6.532], [3.069, 9.131, 13.112], [5.702, 6.305, 5.523], [0.098, 0.844, 11.214], [4.686, 6.49, 9.895], [7.134, 6.383, 6.395], [0.341, 10.389, 12.531], [3.78, 4.45, 5.268], [2.109, 9.531, 5.407], [1.842, 8.138, 6.249], [5.511, 2.351, 7.921], [2.712, 7.685, 13.756], [2.535, 3.349, 7.222], [4.111, 5.93, 5.919], [9.398, 4.6, 10.247], [6.579, 3.515, 7.699], [8.564, 9.818, 15.044], [0.281, 1.766, 9.908], [9.348, 4.844, 15.0], [8.725, 8.598, 13.887], [8.837, 7.328, 9.522], [4.159, 5.885, 7.542], [8.142, 3.76, 7.421], [2.794, 3.078, 8.791], [4.901, 5.306, 15.086], [3.765, 5.272, 10.647], [2.469, 6.162, 13.271], [8.94, 2.442, 6.82], [2.239, 0.499, 6.105], [9.228, 8.556, 6.763], [8.087, 7.658, 5.993], [5.133, 6.892, 8.386], [8.111, 5.044, 6.396], [3.501, 2.99, 5.957], [4.367, 2.756, 8.99], [4.866, 2.257, 6.447], [10.417, 3.289, 10.446], [2.849, 6.98, 5.6], [8.592, 4.738, 11.592], [3.508, 9.333, 8.281], [3.264, 0.193, 7.387], [6.653, 6.576, 7.937], [2.259, 8.384, 7.818], [7.722, 7.477, 10.528], [2.785, 6.063, 11.693], [4.829, 4.422, 11.453], [4.705, 9.846, 10.886], [0.204, 7.961, 6.305], [2.715, 4.471, 9.66], [7.418, 1.71, 11.111], [5.02, 6.74, 15.755], [3.584, 10.265, 14.092], [10.326, 8.041, 17.952], [8.663, 4.085, 8.932], [6.424, 0.854, 10.239], [1.759, 9.649, 12.295], [9.904, 6.126, 9.649], [10.431, 6.047, 14.821], [1.806, 1.943, 9.372], [0.937, 5.66, 13.537], [9.102, 10.183, 6.51], [2.8, 1.732, 5.175], [9.939, 0.973, 8.739], [10.446, 8.464, 23.279], [8.534, 3.206, 19.837], [1.838, 1.404, 16.365], [6.945, 3.216, 23.281], [1.597, 5.354, 20.077], [1.698, 4.509, 23.653], [3.446, 1.741, 21.891], [5.392, 0.446, 19.98], [10.444, 9.715, 21.695], [3.446, 3.215, 23.279], [5.415, 1.599, 18.28], [10.492, 9.378, 19.592], [5.354, 0.906, 16.285], [8.671, 6.933, 18.376], [8.696, 2.07, 23.705], [3.446, 6.992, 21.893], [6.947, 6.991, 21.893], [8.694, 9.759, 23.653], [8.696, 5.879, 22.18], [8.747, 0.368, 20.054], [10.446, 6.993, 21.889], [1.694, 2.068, 23.703], [1.692, 1.524, 18.379], [7.107, 5.516, 17.757], [1.686, 0.373, 20.071], [10.274, 4.469, 19.578], [3.446, 8.465, 23.28], [5.195, 2.069, 23.705], [0.134, 2.771, 18.588], [7.115, 8.182, 17.912], [10.445, 1.742, 21.892], [1.573, 9.115, 16.146], [5.228, 8.414, 19.708], [5.196, 7.319, 23.705], [7.339, 0.748, 15.806], [6.945, 9.714, 21.696], [10.445, 4.466, 21.699], [7.166, 0.379, 18.019], [7.005, 9.436, 19.559], [8.834, 1.708, 18.514], [6.947, 8.464, 23.28], [1.834, 8.391, 19.404], [7.257, 2.26, 14.54], [5.191, 4.51, 23.654], [8.692, 4.511, 23.655], [3.685, 8.594, 17.582], [6.946, 1.742, 21.893], [7.09, 2.86, 17.752], [8.698, 7.318, 23.705], [5.196, 0.628, 22.18], [9.931, 5.393, 17.92], [2.718, 3.214, 18.461], [3.445, 4.465, 21.695], [3.461, 4.705, 19.517], [6.868, 4.338, 19.451], [1.694, 0.629, 22.178], [5.266, 5.707, 19.922], [5.195, 5.879, 22.181], [5.195, 9.759, 23.653], [8.694, 0.63, 22.18], [6.945, 4.464, 21.697], [1.071, 6.213, 15.994], [3.57, 9.482, 19.552], [1.694, 9.759, 23.651], [3.179, 5.97, 17.966], [8.583, 5.724, 20.058], [3.446, 9.713, 21.696], [10.446, 3.215, 23.281], [1.778, 7.564, 17.397], [1.695, 5.879, 22.181], [1.694, 7.319, 23.705], [5.14, 3.24, 19.418], [3.487, 5.193, 14.143], [6.596, 6.282, 12.166], [9.018, 1.624, 16.435], [7.452, 4.134, 15.892], [3.431, 10.278, 16.158], [0.108, 10.641, 15.817], [6.221, 4.894, 14.203], [9.102, 2.688, 12.821], [9.657, 9.29, 12.692], [8.732, 8.336, 19.906], [5.368, 2.659, 12.907], [4.319, 8.862, 12.079], [0.265, 0.902, 13.782], [5.246, 7.008, 17.862], [3.572, 0.606, 18.254], [10.46, 10.746, 18.087], [4.792, 4.061, 16.12], [2.305, 4.068, 16.232]]}, "run_times": ["melt and quench of 2 cells with the learned potential PET-MAD, 64 runs (162 atoms): 1,963 to 6,374 s each on 4 vCPUs (AMD EPYC, Intel Xeon).", "r²SCAN relaxation, 128 runs (162 atoms): 132 to 959 s each on 16 vCPUs (AMD EPYC, Intel Xeon).", "HSE06 single point, 4 runs (162 atoms): 443 to 1,154 s each on 16 vCPUs (AMD EPYC, Intel Xeon)."]}